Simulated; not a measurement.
{"series": "CH3CH(CH3)CH3* → CH3C(CH3)CH3* + H*, on the clean faces of conductors", "what_changes": "the face", "about": "These values are gathered from the members' own records, and the series may have further members that aren't given here. A pair of members is compared in the methods that have both. The methods disagree on it if two put it in opposite orders, each by more than any stated margin, and it's otherwise too close to tell if one is within that margin. Signs are counted likewise. A percentage is null where the mean size is within the margin. Agreement between methods doesn't show that they're right.", "quantities": [{"quantity": "the reaction's energy, in eV", "methods_and_checks": ["Plane-wave PAW DFT. rev-vdW-DF2 made the structures and vibrations, from starts that learned potentials proposed, and r²SCAN+rVV10, optB88-vdW and RPBE are single points on those structures. optB88-vdW is close kin to rev-vdW-DF2, so their agreement shows little, and RPBE has no dispersion, so it binds large fragments too weakly. A star marks what is adsorbed. Each fragment is alone in its cell on a clean face, where a film that grows is crowded and rough. Energies are electronic, with no zero-point energy unless they say so. Against 9 binding energies of H, O and small molecules on Ru, Rh and Ir, derived from measurements, the mean absolute error was 0.33 eV (29% of the mean size) in rev-vdW-DF2, 0.49 (43%) in r²SCAN+rVV10, 0.33 (29%) in optB88-vdW and 0.29 (25%) in RPBE. In rev-vdW-DF2, all of them were too strong. RPBE's error is mostly that of NH₃ and two alkanes, which it binds too weakly or not at all. In rev-vdW-DF2, 7 differences between them of over 0.2 eV (0.61 on average) were 25% off, and 100% had the right sign. So rev-vdW-DF2 missed our pass mark (0.2 eV and 25%, with differences under 50% off and 85% right in sign). Trends between faces are barely tested. No measured case had a halogen, a precursor or a large ligand, or was on Mo or a compound."], "members": [{"member": "CsCl-type RuSi(110)", "rev-vdW-DF2": 0.68, "r²SCAN+rVV10": 0.72, "optB88-vdW": 0.61, "RPBE": 0.93}, {"member": "HfN(100)", "rev-vdW-DF2": -0.11, "r²SCAN+rVV10": -0.42, "optB88-vdW": -0.28, "RPBE": 0.0}, {"member": "NiAl(100)", "rev-vdW-DF2": -0.43, "r²SCAN+rVV10": -0.47, "optB88-vdW": -0.48, "RPBE": -0.06}, {"member": "Ru(0001)", "rev-vdW-DF2": 0.03, "r²SCAN+rVV10": -0.12, "optB88-vdW": 0.17, "RPBE": 0.67}, {"member": "Ru(10-11)", "rev-vdW-DF2": -0.1, "r²SCAN+rVV10": -0.24, "optB88-vdW": 0.03, "RPBE": 0.45}, {"member": "Ru(10-15)", "rev-vdW-DF2": -0.25, "r²SCAN+rVV10": -0.32, "optB88-vdW": -0.17, "RPBE": 0.08}, {"member": "RuAl(100)", "rev-vdW-DF2": 0.14, "r²SCAN+rVV10": 0.38, "optB88-vdW": 0.06, "RPBE": 0.42}, {"member": "RuAl(110)", "rev-vdW-DF2": 0.21, "r²SCAN+rVV10": 0.0, "optB88-vdW": 0.41, "RPBE": 0.7}, {"member": "TiN(100)", "rev-vdW-DF2": 1.08, "r²SCAN+rVV10": 0.82, "optB88-vdW": 0.97, "RPBE": 1.42}, {"member": "tetragonal WSi₂(112)", "rev-vdW-DF2": -0.85, "r²SCAN+rVV10": -1.01, "optB88-vdW": -0.83, "RPBE": -0.57}, {"member": "β-Mo₂N(001)", "rev-vdW-DF2": -0.06, "r²SCAN+rVV10": -0.11, "optB88-vdW": 0.03, "RPBE": 0.46}, {"member": "ε-TaN(10-11)", "rev-vdW-DF2": -0.55, "r²SCAN+rVV10": -0.65, "optB88-vdW": -0.53, "RPBE": -0.01}], "agreement": {"margin": 0.05, "all methods but RPBE": {"on_each_member's_sign": {"agree": 8, "disagree": 1, "too_close_to_tell": 3}, "on_each_pair's_order": {"agree": 55, "disagree": 3, "too_close_to_tell": 8}}, "all methods": {"on_each_member's_sign": {"agree": 5, "disagree": 4, "too_close_to_tell": 3}, "on_each_pair's_order": {"agree": 53, "disagree": 3, "too_close_to_tell": 10}}, "r²SCAN+rVV10 against rev-vdW-DF2": {"on_each_member's_sign": {"agree": 10, "disagree": 0, "too_close_to_tell": 2}, "on_each_pair's_order": {"agree": 59, "disagree": 2, "too_close_to_tell": 5}, "mean_difference": -0.101, "mean_absolute_difference_as_percent_of_the_mean_size": 39.4, "mean_absolute_difference_in_changes_between_members_as_percent_of_their_mean_size": 27.5}, "optB88-vdW against rev-vdW-DF2": {"on_each_member's_sign": {"agree": 9, "disagree": 0, "too_close_to_tell": 3}, "on_each_pair's_order": {"agree": 58, "disagree": 2, "too_close_to_tell": 6}, "mean_difference": 0.0167, "mean_absolute_difference_as_percent_of_the_mean_size": 25.8, "mean_absolute_difference_in_changes_between_members_as_percent_of_their_mean_size": 22.9}, "RPBE against rev-vdW-DF2": {"on_each_member's_sign": {"agree": 6, "disagree": 3, "too_close_to_tell": 3}, "on_each_pair's_order": {"agree": 56, "disagree": 2, "too_close_to_tell": 8}, "mean_difference": 0.392, "mean_absolute_difference_as_percent_of_the_mean_size": 104.7, "mean_absolute_difference_in_changes_between_members_as_percent_of_their_mean_size": 30.8}}}, {"quantity": "the barrier, as the rise from the reactants to the highest of them, the top and the products, in eV", "methods_and_checks": ["Plane-wave PAW DFT. rev-vdW-DF2 made the structures and vibrations, from starts that learned potentials proposed, and r²SCAN+rVV10, optB88-vdW and RPBE are single points on those structures. optB88-vdW is close kin to rev-vdW-DF2, so their agreement shows little, and RPBE has no dispersion, so it binds large fragments too weakly. A star marks what is adsorbed. Each fragment is alone in its cell on a clean face, where a film that grows is crowded and rough. Energies are electronic, with no zero-point energy unless they say so. Against 15 barriers of small molecules on Ru, Rh, Ir and NiAl, derived from measurements (three are those of functionals that match molecular beams, one of them RPBE), the mean absolute error was 0.41 eV (46% of the mean size) in rev-vdW-DF2, 0.50 (55%) in r²SCAN+rVV10, 0.35 (39%) in optB88-vdW and 0.16 (18%) in RPBE. On average rev-vdW-DF2 put the 7 from the gas 0.56 eV (77%) too low, the 5 splittings on the surface 0.29 eV (31%) too low and the 3 recombinations 0.28 eV (22%) too high. In rev-vdW-DF2, 29 differences between them of over 0.2 eV (0.87 on average) were 58% off, and 86% had the right sign. So rev-vdW-DF2 missed our pass mark (0.2 eV and 25%, with differences under 50% off and 85% right in sign). RPBE met it. Trends between faces are barely tested. No measured case had a halogen, a precursor or a large ligand, or was on Mo or a silicide."], "members": [{"member": "CsCl-type RuSi(110)", "rev-vdW-DF2": 1.29, "r²SCAN+rVV10": 1.33, "optB88-vdW": 1.39, "RPBE": 1.66}, {"member": "HfN(100)", "rev-vdW-DF2": 1.47, "r²SCAN+rVV10": 1.47, "optB88-vdW": 1.45, "RPBE": 1.71}, {"member": "NiAl(100)", "rev-vdW-DF2": 1.21, "r²SCAN+rVV10": 1.28, "optB88-vdW": 1.25, "RPBE": 1.53}, {"member": "Ru(0001)", "rev-vdW-DF2": 0.79, "r²SCAN+rVV10": 0.74, "optB88-vdW": 0.91, "RPBE": 1.26}, {"member": "Ru(10-11)", "rev-vdW-DF2": 0.67, "r²SCAN+rVV10": 0.66, "optB88-vdW": 0.75, "RPBE": 1.02}, {"member": "Ru(10-15)", "rev-vdW-DF2": 0.42, "r²SCAN+rVV10": 0.45, "optB88-vdW": 0.51, "RPBE": 0.75}, {"member": "RuAl(100)", "rev-vdW-DF2": 1.56, "r²SCAN+rVV10": 1.61, "optB88-vdW": 1.65, "RPBE": 1.98}, {"member": "RuAl(110)", "rev-vdW-DF2": 0.87, "r²SCAN+rVV10": 0.86, "optB88-vdW": 0.98, "RPBE": 1.21}, {"member": "TiN(100)", "rev-vdW-DF2": 1.56, "r²SCAN+rVV10": 1.53, "optB88-vdW": 1.62, "RPBE": 2.02}, {"member": "tetragonal WSi₂(112)", "rev-vdW-DF2": 1.35, "r²SCAN+rVV10": 1.32, "optB88-vdW": 1.46, "RPBE": 1.64}, {"member": "β-Mo₂N(001)", "rev-vdW-DF2": 0.86, "r²SCAN+rVV10": 0.9, "optB88-vdW": 0.92, "RPBE": 1.21}, {"member": "ε-TaN(10-11)", "rev-vdW-DF2": 0.52, "r²SCAN+rVV10": 0.53, "optB88-vdW": 0.57, "RPBE": 0.92}], "agreement": {"margin": 0.05, "all methods but RPBE": {"on_each_member's_sign": {"agree": 12, "disagree": 0}, "on_each_pair's_order": {"agree": 59, "disagree": 0, "too_close_to_tell": 7}}, "all methods": {"on_each_member's_sign": {"agree": 12, "disagree": 0}, "on_each_pair's_order": {"agree": 57, "disagree": 0, "too_close_to_tell": 9}}, "r²SCAN+rVV10 against rev-vdW-DF2": {"on_each_member's_sign": {"agree": 12, "disagree": 0}, "on_each_pair's_order": {"agree": 61, "disagree": 0, "too_close_to_tell": 5}, "mean_difference": 0.00917, "mean_absolute_difference_as_percent_of_the_mean_size": 2.9, "mean_absolute_difference_in_changes_between_members_as_percent_of_their_mean_size": 9.1}, "optB88-vdW against rev-vdW-DF2": {"on_each_member's_sign": {"agree": 12, "disagree": 0}, "on_each_pair's_order": {"agree": 62, "disagree": 0, "too_close_to_tell": 4}, "mean_difference": 0.0742, "mean_absolute_difference_as_percent_of_the_mean_size": 7.4, "mean_absolute_difference_in_changes_between_members_as_percent_of_their_mean_size": 9.1}, "RPBE against rev-vdW-DF2": {"on_each_member's_sign": {"agree": 12, "disagree": 0}, "on_each_pair's_order": {"agree": 60, "disagree": 0, "too_close_to_tell": 6}, "mean_difference": 0.362, "mean_absolute_difference_as_percent_of_the_mean_size": 34.5, "mean_absolute_difference_in_changes_between_members_as_percent_of_their_mean_size": 16.3}}}]}